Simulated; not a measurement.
{"formula": "KCaF3", "space_group": "Pnma", "property": "phonon spectrum", "method": {"name": "harmonic phonons by finite displacements in r²SCAN", "program": "The DFT code for the forces and phonopy 4.13 for the interpolation, with our own scripts for the force constants and sums", "known_error": "In our tests of r²SCAN on insulators without moments, the highest optical frequency at Γ, without any longitudinal shift, was typically 1.3% from the measured one (91 crystals) and the entropy at 298 K 1.2% (62), with nine in ten within about 6 and 4%, but one soft polar mode was 30% too low."}, "notes": ["The force constants are from frozen waves at 8 distinct wavevectors, on a superlattice that is at least 12 Å across.", "The LO–TO splitting is from Born charges and ε∞ found by perturbation theory with r²SCAN.", "The optical frequencies at Γ are without the shift of the longitudinal modes.", "The sums over the modes are given whether or not the crystal survives to each temperature, and leave out anharmonicity and thermal expansion.", "An instability between the calculated wavevectors could be missed, as could a weak one to a uniform strain.", "The Debye temperature is that of a Debye spectrum with the same mean frequency, and can lie far from the usual one, which rests on the sound waves.", "The dispersion's lines are in the reciprocal axes of the conventional cell, and run from Γ up to the wave that doubles the primitive cell. A point with * is interpolated, which is least sure for the lowest branches, and can make a real mode imaginary. At ζ = 0 the longitudinal modes have their shift for that direction.", "Wavevectors q are in the reciprocal axes of the conventional cell.", "The remaining notes are on the crystal's structure and ground state.", "The gap of a halide in r²SCAN is typically 25 to 35% too narrow, by our tests."], "caution": "The crystal's structure or ground state is in some doubt; see the notes after the results.", "values": {"has_imaginary_modes": false, "highest_frequency_cm-1": 487, "optical_frequencies_at_gamma_cm-1": [63, 63, 70, 83, 93, 94, 95, 97, 98, 102, 105, 107, 113, 120, 127, 127, 132, 133, 135, 140, 143, 147, 157, 158, 167, 173, 179, 183, 186, 190, 192, 194, 195, 201, 213, 216, 221, 225, 247, 293, 293, 295, 318, 318, 346, 347, 348, 364, 380, 383, 384, 386, 387, 390, 416, 431, 445], "highest_longitudinal_frequency_at_gamma_cm-1": 487, "frequencies_at_zone_boundary_cm-1": {"q = (0, 1/2, 0)": [47, 47, 52, 52, 65, 65, 82, 82, 93, 93, 99, 99, 102, 102, 118, 118, 128, 128, 129, 129, 140, 140, 149, 149, 155, 155, 163, 163, 180, 180, 187, 187, 196, 196, 208, 208, 211, 211, 229, 229, 236, 236, 278, 278, 304, 304, 315, 315, 346, 346, 369, 369, 382, 382, 385, 385, 446, 446, 465, 465], "q = (0, 1/2, 1/2)": [50, 50, 62, 62, 67, 67, 78, 78, 95, 95, 100, 100, 105, 105, 107, 107, 120, 120, 121, 121, 144, 144, 152, 152, 172, 172, 173, 173, 183, 183, 190, 190, 202, 202, 211, 211, 235, 235, 239, 239, 244, 244, 245, 245, 284, 284, 286, 286, 370, 370, 371, 371, 376, 376, 377, 377, 462, 462, 463, 463], "q = (1/2, 0, 1/2)": [53, 53, 57, 57, 70, 70, 90, 90, 93, 93, 103, 103, 104, 104, 122, 122, 123, 123, 127, 127, 128, 128, 132, 132, 140, 140, 162, 162, 170, 170, 187, 187, 188, 188, 201, 201, 202, 202, 207, 207, 248, 248, 314, 314, 318, 318, 348, 348, 362, 362, 381, 381, 384, 384, 389, 389, 414, 414, 432, 432], "q = (1/2, 1/2, 0)": [57, 57, 57, 57, 72, 72, 72, 72, 93, 93, 93, 93, 113, 113, 113, 113, 130, 130, 130, 130, 151, 151, 151, 151, 176, 176, 176, 176, 186, 186, 186, 186, 198, 198, 198, 198, 239, 239, 239, 239, 246, 246, 246, 246, 279, 279, 279, 279, 373, 373, 373, 373, 375, 375, 375, 375, 464, 464, 464, 464], "q = (0, 0, 1/2)": [62, 62, 64, 64, 73, 73, 74, 74, 89, 89, 93, 93, 104, 104, 110, 110, 120, 120, 125, 125, 142, 142, 143, 143, 152, 152, 176, 176, 186, 186, 193, 193, 197, 197, 208, 208, 225, 225, 226, 226, 246, 246, 247, 247, 293, 293, 329, 329, 360, 360, 370, 370, 372, 372, 388, 388, 448, 448, 460, 460], "q = (1/2, 1/2, 1/2)": [66, 66, 66, 66, 74, 74, 74, 74, 88, 88, 88, 88, 112, 112, 112, 112, 126, 126, 126, 126, 129, 129, 129, 129, 167, 167, 167, 167, 180, 180, 180, 180, 200, 200, 200, 200, 216, 216, 216, 216, 251, 251, 251, 251, 340, 340, 340, 340, 364, 364, 364, 364, 383, 383, 383, 383, 438, 438, 438, 438], "q = (1/2, 0, 0)": [66, 66, 71, 71, 72, 72, 81, 81, 84, 84, 89, 89, 91, 91, 116, 116, 125, 125, 138, 138, 140, 140, 150, 150, 168, 168, 179, 179, 182, 182, 185, 185, 192, 192, 205, 205, 216, 216, 231, 231, 240, 240, 259, 259, 281, 281, 328, 328, 359, 359, 372, 372, 374, 374, 388, 388, 448, 448, 461, 461]}, "dispersion_cm-1": {"(ζ, 0, 0)": {"ζ = 0": [0, 0, 0, 63, 63, 70, 83, 94, 95, 97, 98, 98, 102, 105, 107, 113, 119, 127, 131, 133, 135, 140, 143, 147, 147, 157, 158, 167, 173, 179, 183, 186, 190, 193, 194, 195, 213, 216, 221, 225, 245, 247, 293, 293, 295, 318, 318, 346, 347, 348, 364, 380, 384, 386, 387, 390, 416, 431, 445, 484], "ζ = 1/4*": [38, 42, 66, 71, 72, 75, 77, 87, 87, 92, 94, 96, 96, 102, 107, 108, 115, 124, 131, 133, 138, 145, 146, 147, 160, 167, 168, 169, 181, 181, 183, 189, 196, 197, 197, 200, 209, 218, 218, 222, 241, 254, 272, 276, 297, 297, 313, 351, 353, 357, 361, 370, 381, 382, 388, 389, 433, 441, 448, 478], "ζ = 1/2": [66, 66, 71, 71, 72, 72, 81, 81, 84, 84, 89, 89, 91, 91, 116, 116, 125, 125, 138, 138, 140, 140, 150, 150, 168, 168, 179, 179, 182, 182, 185, 185, 192, 192, 205, 205, 216, 216, 231, 231, 240, 240, 259, 259, 281, 281, 328, 328, 359, 359, 372, 372, 374, 374, 388, 388, 448, 448, 461, 461]}, "(0, ζ, 0)": {"ζ = 0": [0, 0, 0, 63, 63, 83, 87, 93, 94, 95, 97, 98, 102, 105, 107, 113, 127, 127, 132, 133, 135, 139, 140, 143, 147, 157, 157, 167, 173, 179, 183, 186, 190, 192, 195, 201, 213, 216, 221, 225, 234, 247, 293, 293, 301, 318, 318, 346, 347, 348, 364, 382, 383, 384, 386, 387, 416, 431, 445, 487], "ζ = 1/4*": [25, 28, 53, 60, 62, 73, 76, 86, 87, 98, 99, 100, 101, 110, 112, 114, 125, 126, 134, 134, 139, 142, 145, 146, 151, 154, 156, 167, 174, 174, 188, 189, 191, 195, 200, 206, 210, 213, 218, 226, 244, 246, 272, 296, 305, 311, 312, 337, 346, 347, 357, 381, 382, 382, 385, 385, 437, 438, 447, 482], "ζ = 1/2": [47, 47, 52, 52, 65, 65, 82, 82, 93, 93, 99, 99, 102, 102, 118, 118, 128, 128, 129, 129, 140, 140, 149, 149, 155, 155, 163, 163, 180, 180, 187, 187, 196, 196, 208, 208, 211, 211, 229, 229, 236, 236, 278, 278, 304, 304, 315, 315, 346, 346, 369, 369, 382, 382, 385, 385, 446, 446, 465, 465]}, "(0, 0, ζ)": {"ζ = 0": [0, 0, 0, 63, 63, 70, 83, 93, 95, 96, 97, 98, 102, 105, 113, 119, 124, 127, 127, 132, 133, 135, 140, 143, 147, 157, 157, 170, 173, 179, 183, 186, 192, 194, 195, 198, 201, 216, 221, 225, 246, 247, 293, 295, 304, 318, 318, 346, 347, 348, 364, 380, 383, 384, 387, 390, 416, 431, 445, 483], "ζ = 1/4*": [35, 42, 62, 73, 74, 76, 82, 82, 88, 88, 88, 96, 97, 102, 107, 114, 118, 125, 127, 128, 130, 133, 139, 150, 153, 156, 168, 174, 182, 183, 190, 191, 196, 198, 200, 205, 206, 215, 219, 228, 234, 259, 269, 279, 292, 313, 313, 352, 353, 357, 359, 371, 378, 380, 388, 390, 433, 440, 448, 477], "ζ = 1/2": [62, 62, 64, 64, 73, 73, 74, 74, 89, 89, 93, 93, 104, 104, 110, 110, 120, 120, 125, 125, 142, 142, 143, 143, 152, 152, 176, 176, 186, 186, 193, 193, 197, 197, 208, 208, 225, 225, 226, 226, 246, 246, 247, 247, 293, 293, 329, 329, 360, 360, 370, 370, 372, 372, 388, 388, 448, 448, 460, 460]}}, "density_of_states": {"bin_width_cm-1": 25, "percent_of_modes": [0, 1, 9, 11, 10, 9, 8, 10, 8, 5, 2, 3, 3, 2, 6, 7, 0, 4, 3, 0]}, "mean_frequency_cm-1": 209, "mean_frequency_by_element_cm-1": {"K": 120, "Ca": 252, "F": 224}, "debye_temperature_of_the_mean_frequency_K": 401, "widest_gap_cm-1": 24, "branch_groups": [{"branches": 56, "range_cm-1": [0, 390], "kinetic_energy_percent": {"F": 58, "K": 21, "Ca": 20}}, {"branches": 4, "range_cm-1": [414, 487], "kinetic_energy_percent": {"F": 82, "Ca": 17}}], "zero_point_energy_meV_per_atom": 38.9, "vibrational_free_energy_meV_per_atom": {"50 K": 38, "100 K": 35, "200 K": 18, "298 K": -8, "600 K": -131, "1000 K": -353}, "vibrational_entropy_J_per_K_mol_atoms": {"50 K": 3.0, "100 K": 9.8, "200 K": 21.7, "298 K": 30.2, "600 K": 46.7, "1000 K": 59.2}, "isochoric_heat_capacity_J_per_K_mol_atoms": {"50 K": 6.3, "100 K": 13.5, "200 K": 20.2, "298 K": 22.5, "600 K": 24.3, "1000 K": 24.7}, "isochoric_specific_heat_at_298_K_J_per_g_K": 0.826, "mean_on_site_force_constant_N_per_m": {"K": 40, "Ca": 177, "F": 73}, "rms_displacement_along_one_axis_at_298_K_Å": {"K": 0.145, "Ca": 0.093, "F": 0.149}, "rms_displacement_along_one_axis_at_0_K_Å": {"K": 0.065, "Ca": 0.048, "F": 0.075}, "rms_displacement_by_axis_at_298_K_Å": {"K": {"a": 0.141, "b": 0.151, "c": 0.143}, "Ca": {"a": 0.092, "b": 0.094, "c": 0.094}, "F": {"a": 0.148, "b": 0.153, "c": 0.145}}}, "structure": {"cell": {"a": 6.227, "b": 8.693, "c": 6.114}, "sites": [["K", "4c", 0.0423, 0.25, 0.489], ["Ca", "4a", 0, 0, 0], ["F", "4c", 0.4718, 0.25, 0.5835], ["F", "8d", 0.2098, 0.5445, 0.7083]], "relaxed_in": "r²SCAN", "starting_structure": "a calculated one from the Materials Project"}, "ground_state": {"method": "r²SCAN", "program": "dft", "energy_above_hull_meV_per_atom": 1, "magnetic_order": "none"}, "notes_on_the_results": {"notes": ["The zone's boundary is listed only where a wave doubles the cell. The softest mode there has 45% of its kinetic energy on F, 28% on K and 27% on Ca, and moves the atoms mostly along c. F moves furthest.", "The remaining notes are on the crystal's structure and ground state.", "The crystal's relaxation began in space group P2_1/m with 20 atoms in the primitive cell, and ended within 0.03 Å of the higher symmetry of space group Pnma.", "Learned potentials relaxed some other structures of this formula and put them higher, and DFT didn't calculate them, so one may still be lower."]}, "run_times": {"this_property": ["r²SCAN single point, 21 runs (20 atoms, 32 k-points): 17 to 29 s each on 4 vCPUs (AMD EPYC), summing to 8.4 min.", "r²SCAN single point, 60 runs (40 atoms, 16 k-points): 11 to 29 s each on 16 vCPUs (AMD EPYC), summing to 16 min.", "r²SCAN DFPT permittivity and Born charges with their ground state (20 atoms, 36 k-points, further k-points of its own for the field's response): 17 s on 16 vCPUs (AMD EPYC).", "phonopy, phonon spectrum and thermal properties from given force constants (20 atoms): 4 s on 4 vCPUs (AMD EPYC).", "phonopy, phonon density of states from given force constants (20 atoms): 2 s on 4 vCPUs (AMD EPYC).", "phonopy, phonon dispersion from given force constants (20 atoms): 2 s on 4 vCPUs (AMD EPYC).", "Together these used 4.9 vCPU-hours."]}}